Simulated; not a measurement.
{"formula": "YSF", "space_group": "Pnma", "property": "effective masses", "method": {"name": "r²SCAN without spin–orbit coupling or phonons, as the bare bands' conductivity masses, averaged over each edge's carriers at 300 K", "program": "The DFT code and BoltzTraP2 26.3.1", "known_error": "In our tests against HSE06 with spin–orbit coupling, r²SCAN's mean masses were 8% off for the electrons of 12 semiconductors and 13% off for the holes of nine, which were mostly too light."}, "notes": ["A carrier's mass is the harmonic mean over directions.", "The distance to the next band is the least at one k-point, among the states within 0.1 eV of the edge.", "Values are capped at 50 mₑ. A heavier mass is only rough, and the interpolation's noise can make it far too light.", "Coordinates of k are in the reciprocal axes of the conventional cell.", "The remaining notes are on the crystal's structure and ground state.", "The gap in r²SCAN is typically 20 to 30% too narrow, by our tests."], "caution": "The crystal's structure or ground state is in some doubt; see the notes after the results.", "structure": {"cell": {"a": 11.446, "b": 4.02, "c": 5.347}, "sites": [["Y", "4c", 0.1467, 0.25, 0.0271], ["S", "4c", 0.1803, 0.25, 0.5269], ["F", "4c", 0.446, 0.25, 0.5546]], "relaxed_in": "r²SCAN", "starting_structure": "a calculated one from the Open Quantum Materials Database"}, "values": {"electron_mass_mₑ": 2.1, "electron_masses_by_direction_mₑ": {"along c": 1.1, "along b": 1.9, "along a": 26}, "electron_density_of_states_mass_mₑ": 6.6, "effective_density_of_conduction_states_at_300_K_per_cm3": 4.3e+20, "conduction_bottom_at": "near k = (0, 0.33, 0)", "distance_to_the_next_conduction_band_eV": 0.0, "hole_mass_mₑ": 1.0, "hole_masses_by_direction_mₑ": {"along b": 0.69, "along c": 0.71, "along a": "over 50"}, "hole_density_of_states_mass_mₑ": 2.6, "effective_density_of_valence_states_at_300_K_per_cm3": 1e+20, "valence_top_at": "Γ", "distance_to_the_next_valence_band_eV": 0.0}, "ground_state": {"method": "r²SCAN", "program": "dft", "energy_above_hull_meV_per_atom": 30, "magnetic_order": "none"}, "notes_on_the_results": {"notes": ["Holes, whose edge lies at Γ: 0.69 mₑ along b, 0.71 along c and 130 along a, with a harmonic mean of 1.05. Their density-of-states mass, with all bands and valleys, is 2.56 mₑ. At the edge's own wavevector, the next band lies 0.02 eV lower. Among the states within 0.1 eV of the edge, that vertical distance falls to zero.", "The remaining notes are on the crystal's structure and ground state.", "The crystal lies 30 meV per atom above another structure of this formula, one from the Materials Project in space group P4/nmm."]}, "run_times": {"this_property": ["r²SCAN single point with band energies, 2 runs (12 atoms, 40 k-points): 7 s (bands at 1 k-point) and 13 s (bands at 50 k-points) on 4 vCPUs (AMD EPYC).", "r²SCAN single point with band energies, 5 runs (12 atoms, 40 k-points): from 7 s (bands at 234 k-points) to 14 s (bands at 320 k-points) on 16 vCPUs (AMD EPYC), summing to 51 s.", "BoltzTraP2, band interpolation and Boltzmann transport (12 atoms, 9 bands, 695 irreducible k-points): 32 s on 4 vCPUs (AMD EPYC).", "Together these used 17 vCPU-minutes."]}}